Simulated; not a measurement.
{"formula": "MgFeB4", "space_group": "Cmmm", "property": "magnetocrystalline anisotropy and orbital moments", "method": {"name": "r²SCAN with spin–orbit coupling, in the projected form, by second variation, summed by tetrahedra", "program": "dft", "known_error": "On 20 ferromagnetic metals in our tests, given their measured structures and orders, it had the measured easy direction for 16 and the anisotropy constant within a factor of two for 10, but another order can reverse its sign. r²SCAN has no unique form for spins that can tilt. On 60 random magnets with small cells, in the DFT code but with smearing, older PAW data and coarser k-meshes, the spin–orbit part in its multicollinear form, which we trust less, differed from the projected form's by a median of 21%, and had the other sign for 6. In the projected form, second variation came within 10% of self-consistent runs for 56 of the 58 of those that had both."}, "notes": ["The anisotropy is for 0 K, and includes the dipolar energy. We haven't tested the orbital moments against measurements.", "The remaining notes are on the crystal's structure and ground state.", "r²SCAN puts the magnetic metals Cr, Fe and Co too low in energy beside many of their compounds, so one that has been made can seem unstable, most of all where that element is among its competing phases.", "r²SCAN can give a metal moments that are too large, or that the real one lacks, and can choose the wrong order."], "caution": "The crystal's structure or ground state is in some doubt; see the notes after the results.", "structure": {"cell": {"a": 7.062, "b": 9.103, "c": 3.167}, "sites": [["Mg", "4i", 0, 0.1981, 0], ["Fe", "4g", 0.3297, 0, 0], ["B", "4h", 0.1252, 0, 0.5], ["B", "4j", 0, 0.4066, 0.5], ["B", "8q", 0.2248, 0.342, 0.5]], "relaxed_in": "r²SCAN", "starting_structure": "a calculated one, made by putting other elements into a structure from the Materials Project or the Crystallography Open Database and relaxing it with the learned potential PET-OMat"}, "values": {"anisotropy_constant_MJ_per_m3": 0.36, "anisotropy_energy_meV_per_magnetic_atom": 0.11, "easy_axis": "c", "hard_axis": "a", "direction_is_clear_of_the_k_point_error": true, "orbital_moments_μB": {"spins along c": {"Fe": 0.04}, "spins along b": {"Fe": 0.008}}}, "ground_state": {"method": "r²SCAN", "program": "dft", "energy_above_hull_meV_per_atom": 8, "magnetic_order": "antiferromagnetic"}, "notes_on_the_results": {"notes": ["In the calculated order, spins are parallel out to 2.41 Å, and opposed in all of the Fe–Fe pairs at 3.17 Å and in all at 3.98 Å. The real crystal's pattern can be another.", "Spin–orbit coupling is added to the collinear state by second variation. In r²SCAN the spin moments within atomic spheres are Fe ±1.05 μB.", "The easiest direction is c. Spins along b cost 0.113 meV per magnetic atom more, and along a, the hardest, 0.131. The barrier between the first two is K = 0.356 MJ/m³.", "In meV per magnetic atom, the energy along b less that along c is made of +0.120 from spin–orbit coupling in second variation with smearing, +0.000 from removing the smearing and −0.007 from the dipolar fields between the atoms (without a sample's shape). Half the change in each element's spin–orbit energy is Mg +0.000, Fe +0.121, B +0.000. That splits what two elements cause together equally between them, and would add up to the first part if second order were exact.", "Orbital moments are means over a site's atoms, projected on orthogonalised (Löwdin) atomic orbitals, in second variation, and positive where parallel to the atom's spin.", "The dipolar part is summed over the spin density of the run without spin–orbit coupling. It leaves out each atom's field on itself, taking an atom to be all the points that lie nearest to it. With touching spheres as the atoms, it would be −0.008 meV per magnetic atom, in place of −0.007.", "In its projected form, r²SCAN sees the spin density only along the direction that is being tested, so a tilt of the spins away from that direction has no exchange field.", "The finest k-mesh has 1,728 points. The directions' energies are summed on it by tetrahedra, which have no smearing but converge more slowly with the k-mesh. The density, the spin and orbital moments and the elements' shares have a Gaussian smearing of 0.1 eV. The PAW data and the cutoff, of 561 eV, are the defaults of the DFT code.", "The remaining notes are on the crystal's structure and ground state.", "The crystal lies 8 meV per atom above another structure of this formula, one from OQMD in space group Pbam."]}, "run_times": {"this_property": ["r²SCAN single point (24 atoms, 216 k-points, spin-polarised): 19 s on 4 vCPUs (Intel Xeon).", "NumPy and SciPy, dipolar sum over the spin density: 10 s on 4 vCPUs (Intel Xeon).", "r²SCAN single point with force-theorem magnetic anisotropy, continued from the converged state (24 atoms, 216 k-points, 1,728-point k-mesh for the non-self-consistent bands, spin-polarised): 6.6 min on 4 vCPUs (Intel Xeon).", "Together these used 28 vCPU-minutes."]}}